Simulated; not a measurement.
{"formula": "ZrTi4Mn5", "space_group": "P4/mmm", "property": "magnetic ground state among collinear orders", "method": {"name": "r²SCAN", "program": "dft", "known_error": "On metals of V to Ni other than oxides and halides in our tests, it told rightly whether a magnet has a net moment or is an antiferromagnet in 82 of 96, made strong magnets' net moments 14% too large on average, and gave moments to 13 of 22 that have no magnetic order. Its competing phases and elements may have used any of our builds. Put on one zero, their energies agreed within 0.13 meV per atom in nine of ten, but about one magnetic run in fifty ended in another state."}, "notes": ["The moments are spins alone, and a site's is that within a sphere whose radius is about 0.4 of its atom's shortest bond.", "A label such as Ti1 counts that element's sites, in the structure's order.", "Moments that are too large can reverse the polarisation's sign, as they do in iron.", "In our tests r²SCAN made most magnetic metals' net moments too large, a few by over half. A weak moment can be several times too large, and even a large one may not be real.", "r²SCAN's large moments on Mn made several metals' volumes over 5% too large in our tests."], "caution": "Some of these results are doubtful; see the notes after them.", "values": {"magnetic_order": "ferrimagnetic", "kind_of_order_is_decided_in_this_method": true, "net_moment_μB_per_formula_unit": 7.28, "magnetisation_T": 0.56, "site_moments_μB": {"Zr": -0.66, "Ti1": -0.88, "Ti2": -0.85, "Mn1": 2.79, "Mn2": 3.39, "Mn3": 1.8}, "spin_polarisation_at_fermi_level_percent": -59, "list_of_orders": [{"order": "parallel spins on Mn1, Mn2 and Mn3 with Zr, Ti1 and Ti2 opposed", "energy_meV_per_magnetic_atom": 0}, {"order": "spins opposed in none of the Mn1–Mn3 pairs at 3.05 Å, none of the Mn1–Mn1 pairs at 3.05 Å, none of the Mn2–Mn3 pairs at 3.09 Å and all of the Mn2–Mn2 pairs at 4.03 Å", "energy_meV_per_magnetic_atom": 26}, {"order": "spins opposed in none of the Mn1–Mn3 pairs at 3.05 Å, none of the Mn1–Mn1 pairs at 3.05 Å, half of the Mn2–Mn3 pairs at 3.09 Å and all of the Mn2–Mn2 pairs at 4.03 Å", "energy_meV_per_magnetic_atom": 57}, {"order": "spins opposed in all of the Mn1–Mn3 pairs at 3.05 Å, none of the Mn1–Mn1 pairs at 3.05 Å, none of the Mn2–Mn3 pairs at 3.09 Å and none of the Mn2–Mn2 pairs at 4.03 Å", "energy_meV_per_magnetic_atom": 63}]}, "structure": {"cell": {"a": 3.05, "c": 16.294}, "sites": [["Zr", "1a", 0, 0, 0], ["Ti", "2g", 0, 0, 0.223], ["Ti", "2g", 0, 0, 0.4025], ["Mn", "1d", 0.5, 0.5, 0.5], ["Mn", "2h", 0.5, 0.5, 0.1237], ["Mn", "2h", 0.5, 0.5, 0.313]], "relaxed_in": "r²SCAN", "starting_structure": "a calculated one from the Alexandria database"}, "ground_state": {"method": "r²SCAN", "program": "dft", "energy_above_hull_meV_per_atom": 25}, "notes_on_the_results": {"notes": ["By their coarse meshes of k-points, the list's energies can be several meV off.", "The polarisation is averaged over about 0.1 eV, and is negative since it favours the minority spin.", "This is the lowest state found from 32 collinear starts. The list's distances and energies, per Mn, are from rougher runs with fewer k-points, on the structure relaxed from parallel spins. With the two compared states relaxed and with the full k-points, the best other state whose large spins aren't parallel lies 19.4 meV per Mn higher. The list leaves out further states, from +67 up.", "The best other state, which lay at +26 meV per Mn in the rougher runs, has relaxed into a structure that differs from the ground state's by a strain of up to 2.3% and shifts of up to 0.06 Å. A start with parallel spins that is relaxed from there reaches no clearly lower form."]}}